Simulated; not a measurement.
{"formula": "Y10Bi3Te3", "space_group": "P-62m", "property": "magnetic ground state among collinear orders", "method": {"name": "r²SCAN+rVV10", "program": "dft", "known_error": "On metals with no moment on V to Ni or in an f shell in our tests, it told rightly whether a magnet has a net moment or is an antiferromagnet in 4 of 7, gave moments to 7 of 18 that have no magnetic order, and made weak magnets' moments several times too large. Its competing phases and elements may have used any of our builds. Put on one zero, their energies agreed within 0.13 meV per atom in nine of ten, but about one magnetic run in fifty ended in another state."}, "notes": ["The moments are spins alone, and a site's is that within a sphere whose radius is about 0.4 of its atom's shortest bond.", "A label such as Y3 counts that element's sites, in the structure's order.", "The values with spin–orbit coupling rest on a further run, with no atom moved and the spins started along c. All the others leave it out."], "caution": "Some of these results are doubtful; see the notes after them.", "structure": {"cell": {"a": 9.078, "c": 6.24}, "sites": [["Y", "3f", 0.2511, 0, 0], ["Y", "3g", 0.7481, 0, 0.5], ["Y", "4h", "1/3", "2/3", 0.2522], ["Bi", "3f", 0.6128, 0, 0], ["Te", "3g", 0.3835, 0, 0.5]], "relaxed_in": "r²SCAN+rVV10", "starting_structure": "a calculated one from the Alexandria database"}, "values": {"magnetic_order": "antiferromagnetic", "kind_of_order_is_decided_in_this_method": true, "net_moment_μB_per_formula_unit": 0.0, "site_moments_μB": {"Y3": [0.2, -0.2]}, "with_spin_orbit": {"sizes_of_spin_moments_μB": {"Y": {"from": 0.0, "to": 0.2}}}, "without_it_on_the_same_k_points": {"sizes_of_spin_moments_μB": {"Y": {"from": 0.0, "to": 0.2}}}, "list_of_orders": [{"order": "the ground state's order (spins opposed in none of the Y3–Y3 pairs at 3.10 Å, all at 3.15 Å, all at 5.24 Å, all at 6.09 Å and none at 6.11 Å)", "energy_meV_per_magnetic_atom": -19.1}, {"order": "spins opposed in none of the Y3–Y3 pairs at 3.10 Å, all at 3.15 Å, 2/3 at 5.24 Å, 2/3 at 6.09 Å and 1/3 at 6.11 Å", "energy_meV_per_magnetic_atom": -17.7}, {"order": "spins opposed in none of the Y3–Y3 pairs at 3.10 Å, all at 3.15 Å, 1/3 at 5.24 Å, 1/3 at 6.09 Å and 2/3 at 6.11 Å", "energy_meV_per_magnetic_atom": -15.9}, {"order": "spins opposed in none of the Y3–Y3 pairs at 3.10 Å, all at 3.15 Å, none at 5.24 Å, none at 6.09 Å and all at 6.11 Å", "energy_meV_per_magnetic_atom": -12.9}, {"order": "parallel spins", "energy_meV_per_magnetic_atom": 0}]}, "ground_state": {"method": "r²SCAN+rVV10", "program": "dft", "energy_above_hull_meV_per_atom": 45}, "notes_on_the_results": {"notes": ["By their coarse meshes of k-points, the list's energies can be several meV off.", "Spins are parallel out to 3.09 Å, and opposed in all of the Y3–Y3 pairs at 3.15 Å. The pairs that Te bridges at over 140° are Y–Te–Y at 6.09 Å (142°), all opposed. DFT often gives a metal weak moments that the real one lacks, so this one's may not be real.", "This is the lowest state found from 18 collinear starts. The list's distances and energies, per magnetic atom, are from rougher runs with fewer k-points, on the structure relaxed from parallel spins. With the full k-points, and relaxed only where that promised a gain, this state lies 19.8 meV per magnetic atom below parallel spins. The list leaves out further states, from −5.1 up. The atoms that count as magnetic here are 2/5 of the Y."]}}